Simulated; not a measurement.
{"formula": "RbK2Mg3H9", "space_group": "R-3m", "property": "Bader charges", "method": {"name": "r²SCAN, with Bader's analysis of the density", "program": "our DFT code", "known_error": "In our tests on over 100 crystals, our DFT code's and VASP's mean charges of an element differed by 0.01 e in the median, and by about 0.3 e at most, in perchlorates, where our DFT code's match a calculation with all the electrons."}, "notes": ["A Bader charge is not an oxidation state: in a salt it's usually smaller, and in an alloy it also counts how the atoms share the space.", "Our own script averages the atoms' charges, and gives any maximum of the density on a bond between two like atoms of a non-metal or metalloid to those atoms.", "The remaining notes are on the crystal's structure and ground state.", "The gap in r²SCAN is typically 20 to 30% too narrow, by our tests."], "values": {"mean_charges_e": {"Rb": 0.78, "K": 0.82, "Mg": 1.65, "H": -0.82}, "mean_basin_volumes_Å3": {"Rb": 25.8, "K": 21.5, "Mg": 5.9, "H": 14.4}}, "structure": {"cell": {"a": 5.854, "c": 21.869}, "sites": [["Rb", "3a", 0, 0, 0], ["K", "6c", 0, 0, 0.2143], ["Mg", "3b", 0, 0, 0.5], ["Mg", "6c", 0, 0, 0.3789], ["H", "9e", 0.5, 0, 0], ["H", "18h", 0.1461, 0.8539, 0.5584]], "relaxed_in": "r²SCAN", "starting_structure": "a calculated one, made by putting other elements into a structure from the Materials Project or the Crystallography Open Database and relaxing it with the learned potential PET-OMat"}, "ground_state": {"method": "r²SCAN", "program": "our DFT code", "energy_above_hull_meV_per_atom": 24, "magnetic_order": "none"}, "run_times": {"this_property": ["Our DFT code, r²SCAN single point with Bader charges (15 atoms, 196 k-points): 6 s on 4 vCPUs (Intel Xeon)."]}}